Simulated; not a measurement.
{"formula": "CsRhCdH6", "space_group": "P312", "property": "spin–orbit splittings at the band edges", "method": {"name": "r²SCAN with spin–orbit coupling", "program": "dft", "known_error": "In our tests on 11 semiconductors with no atom heavier than tellurium, r²SCAN's split-off energies were typically 5% under the measured ones (in Carrier and Wei, arXiv:cond-mat/0403409), while its gaps are usually too narrow, and its spin splittings have had only one test against measurement (Sakano et al., arXiv:1205.3005)."}, "notes": ["The bands, and so the gap, were made self-consistent with spin–orbit coupling, with no atom moved.", "Coordinates of k are in the reciprocal axes of the conventional cell.", "The remaining notes are on the crystal's structure and ground state.", "The gap in r²SCAN is typically 20 to 30% too narrow, by our tests."], "structure": {"cell": {"a": 4.9, "c": 6.475}, "sites": [["Cs", "1a", 0, 0, 0], ["Rh", "1d", "1/3", "2/3", 0.5], ["Cd", "1f", "2/3", "1/3", 0.5], ["H", "6l", 0.0703, 0.3971, 0.3432]], "relaxed_in": "r²SCAN", "starting_structure": "a calculated one from the Alexandria database"}, "values": {"r²SCAN_gap_without_the_coupling_eV": 2.75, "r²SCAN_gap_with_the_coupling_eV": 2.69, "valence_top_at": "near k = (0, 0, 0.31)", "conduction_bottom_at": "near k = (0.33, 0.33, 0.25)", "valence_spin_splitting_meV": 100, "conduction_spin_splitting_meV": 23}, "ground_state": {"method": "r²SCAN", "program": "dft", "energy_above_hull_meV_per_atom": 0, "magnetic_order": "none"}, "notes_on_the_results": {"notes": ["Without the coupling, neither edge is a threefold level that lies clear of the other bands, so no split-off energy is given.", "Spins at the valence edge: the band's two branches lie 100 meV apart. The edge lies 0.182 Å⁻¹ from A, where time reversal makes them meet, and 65 meV higher than the band there. The mean of the two branches is higher at the edge too, and without the coupling the edge already lies 0.19 Å⁻¹ from A. So it has been moved by something besides the splitting, and no linear coefficient describes it. Close to A the band's branches part by 2αk, with α of 0.58 eV Å along [0 0 1] and next to nothing across it, which doesn't count as the edge's.", "Spins at the conduction edge: the band's two branches lie 23 meV apart, with their spins along [0 0 1]. The edge is a valley away from the k-points at which time reversal makes them meet, so it has no linear coefficient. Of such points the band comes nearest to the edge at L, 136 meV higher, near which its branches part by 2αk, with α of 0.09 eV Å across [2 1 0] and 0.06 along it."]}, "run_times": {"this_property": ["r²SCAN+SOC single point with band energies (9 atoms, 81 k-points, with a search for the band edges over many further k-points): 13 s on 16 vCPUs (AMD EPYC)."]}}